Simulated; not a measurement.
{"formula": "Ba2CoIr3O12", "space_group": "C2/m", "property": "a calculation that gave no result", "of": {"calculation": "magnetocrystalline anisotropy", "settings": {"functional": "r2SCAN", "self-consistent": false}}, "method": {"name": "magnetocrystalline anisotropy, for the crystal as relaxed in r²SCAN+U (U = 2.3 eV on Co)", "program": "dft"}, "notes": ["The remaining notes are on the crystal's structure and ground state.", "The magnetic orders were compared without spin–orbit coupling, which is strong on Ir, and can change which is lowest.", "r²SCAN+U can choose the wrong magnetic order, or give one to a crystal that really has none.", "With a U, an order of the d orbitals can distort a crystal far more than it really does."], "caution": "The crystal's structure or ground state is in some doubt; see the notes after the results.", "structure": {"cell": {"a": 11.877, "b": 7.053, "c": 6.934, "beta": 124.01}, "sites": [["Ba", "4i", 0.356, 0, 0.6425], ["Co", "2a", 0, 0, 0], ["Ir", "2c", 0, 0, 0.5], ["Ir", "4e", 0.25, 0.25, 0], ["O", "4i", 0.0707, 0, 0.3156], ["O", "4i", 0.3367, 0, 0.0687], ["O", "8j", 0.1237, 0.1918, 0.0752], ["O", "8j", 0.1339, 0.1998, 0.6669]], "relaxed_in": "r²SCAN+U (U = 2.3 eV on Co)", "starting_structure": "a calculated one from the Alexandria database"}, "ground_state": {"method": "r²SCAN+U", "program": "dft", "energy_above_hull_meV_per_atom": 70, "magnetic_order": "ferrimagnetic", "kind_of_order_is_decided_in_this_method": false}, "notes_on_the_results": {"notes": ["The anisotropy is not settled, since the spins' response to spin–orbit coupling comes out unstable. An unstable response may be the method's fault, or the calculated collinear order may be no minimum.", "The remaining notes are on the crystal's structure and ground state.", "The crystal's structure is within 0.1 Å of space group R-3m.", "The crystal's relaxation began in space group R-3m with 18 atoms in the primitive cell, and didn't keep that symmetry.", "The magnetic order is undecided, since the lowest states are too close to rank with confidence.", "The crystal comes out as a metal with its U, which suits insulators: a U favours moments, and an order of charges or orbitals that would open a gap can be missed."]}, "run_times": {"this_calculation": ["r²SCAN single point with force-theorem magnetic anisotropy, stopped by an error, 3 runs (18 atoms, 189 k-points, spin-polarised): 85 s to 3.3 min each on 16 vCPUs (AMD EPYC), summing to 6.1 min."]}}